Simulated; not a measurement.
{"formula": "In2Ge2O7", "space_group": "Fd-3m", "property": "point defect", "of": {"defect": "interstitial H"}, "method": {"name": "DD-RSH-CAM supercell at one k-point, with the atoms held where r²SCAN left them after a search in PBEsol, and corrected for its size", "program": "VASP 6.6.1, with our DFT code for the band gap and the permittivities, and pydefect 0.10.1 for the correction", "known_error": "Hydrogen's levels were 0.13 eV from measured ones on average in eight semiconductors, though in wide gaps it came out deep where a shallow state is also seen."}, "notes": ["Charges from +1 to −1 were calculated, in a supercell of 88 atoms whose images lie 9.7 Å apart. There, at one mean-value k-point, away from Γ, VASP relaxed twelve defect structures with PBEsol, and then, with r²SCAN, the best at each charge that the defect held. A relaxation stops, often at its first step in the second functional, once it is predicted to gain under 4 meV more in the first or 8 meV in the second, and that gain is counted. One that runs out of steps may have up to 50 meV left. The size correction (after Kumagai and Oba) uses a static permittivity of 19.8.", "Only its likeliest places were calculated, so a lower one may have been missed. Only the nearest neighbours are listed, so longer bonds may be left out.", "The remaining notes are on the crystal's structure and ground state.", "The gap of an oxide of Zn, Cd, In or tetravalent Sn in r²SCAN is often half the real one."], "caution": "Some of these results are doubtful; see the notes after them.", "structure": {"origin_choice": 2, "cell": {"a": 9.738}, "sites": [["In", "16c", 0, 0, 0], ["Ge", "16d", 0.5, 0.5, 0.5], ["O", "8a", 0.125, 0.125, 0.125], ["O", "48f", 0.4214, 0.125, 0.125]], "relaxed_in": "r²SCAN", "starting_structure": "a calculated one from the Materials Project"}, "values": {"host_band_gap_eV": 4.15, "stable_charges": [1, 0], "transition_levels": [{"charges": "+1/0", "above_valence_band_eV": 4.15, "below_conduction_band_eV": 0.0, "kind": "shallow donor"}]}, "ground_state": {"method": "r²SCAN", "program": "our DFT code", "energy_above_hull_meV_per_atom": 0, "magnetic_order": "none"}, "notes_on_the_results": {"notes": ["VASP then ran DD-RSH-CAM on three of the defect's structures and on the perfect cell, with the atoms held. Those are the states that were stable in r²SCAN or might become so, and the hybrid hasn't tested any other charge. The valence-band top is the perfect cell's highest level, moved by r²SCAN's step from its k-point to the true top, and the gap of 4.1 eV is DD-RSH-CAM's by our DFT code. DD-RSH-CAM's share of exact exchange falls from 100% at short range to 23% at long range, which is the inverse of the crystal's electronic permittivity, and is half way between at 0.3 Å.", "As the Fermi level rises through the gap, the defect's charge goes from +1 to 0. (+1/0) is shallow: no deeper state of its electron was found, and a hydrogen-like model with a calculated band mass of 0.23 free-electron masses binds it by under 0.01 eV. No negative state was found to be stable in the gap.", "Counting from the valence-band top, the study from r²SCAN's energies, in HSE06's gap of 3.1 eV, has (+1/0) shallow, under 0.01 eV from the conduction-band bottom by a hydrogen-like model.", "At a charge of +1, it has 1 O at 0.98 Å.", "In DD-RSH-CAM some of the charge is in a band at a charge of 0, so that state is left out.", "These further numbers aren't settled. A state at a charge of 0 isn't counted, since some of the charge is in a band. If it is counted, then by DD-RSH-CAM's own states, at +1, 0 and −1, (+1/0) lies 0.52 eV inside the conduction band. The energy of so spread an electron depends on the cell. At its one k-point, the perfect crystal's lowest empty level lies 1.03 eV above the conduction-band bottom, and the electron gains up to 0.43 eV by exchange with itself.", "A shallow level's depth isn't the hybrid's own, since the model takes its mass and permittivity from the study in r²SCAN. In our tests on nine oxides of Zn, Cd or main-group metals, DD-RSH-CAM's gap was always wider than the measured one, by 0.7 eV on average. So this gap may be too wide, and levels may lie nearer one edge or both than is given."]}, "run_times": {"this_property": ["Our DFT code, r²SCAN DFPT permittivity and Born charges with their ground state (22 atoms, 4×4×4 k-mesh, further k-points of its own for the field's response): 1.9 min on 4 vCPUs (Intel Xeon Platinum 8259CL).", "Our DFT code, RPA@r²SCAN dielectric matrix at one q-point with its ground state (22 atoms, 4 k-points, 963 empty bands, 150 eV screening cutoff): 11 s on 16 vCPUs (AMD EPYC).", "Our DFT code, DD-RSH-CAM single point (22 atoms, 4×4×4 k-mesh): 31 s on 16 vCPUs (AMD EPYC).", "Our DFT code, DD-RSH-CAM's screened stand-in single point with band energies (22 atoms, 4×4×4 k-mesh, bands at 1 k-point): 56 s on 16 vCPUs (Intel Xeon).", "Our DFT code, r²SCAN single point (22 atoms, 4×4×4 k-mesh): 5 s on 4 vCPUs (AMD EPYC 9R45).", "Our DFT code, HSE06 single point with band energies (22 atoms, 4×4×4 k-mesh, bands at 1 k-point): 37 s on 16 vCPUs (AMD EPYC).", "Our DFT code, r²SCAN single point with band energies (22 atoms, 5×5×5 k-mesh, bands at 4 k-points): 7 s on 4 vCPUs (AMD EPYC 9R45).", "Our DFT code, r²SCAN DFPT Γ-point phonons, permittivity and Born charges with their ground state (22 atoms, 4×4×4 k-mesh, further k-points of its own for the field's response): 2.2 min on 4 vCPUs (Intel Xeon).", "pydefect, finite-size charge corrections, 16 runs: 2 to 3 s each on 4 vCPUs (AMD EPYC), summing to 38 s.", "Its runs, timed or not, include those on the perfect crystal, and the semilocal search for the defect's structures."]}}